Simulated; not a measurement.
{"formula": "La6Sb2TeS3", "space_group": "C2/m", "property": "electric field gradients and quadrupole couplings", "method": {"name": "r²SCAN+rVV10", "program": "dft", "known_error": "In our tests on 74 crystals, 83 quadrupole couplings of various elements lay typically 10% from the measured ones, and within 25% four times in five, though small ones can be far off."}, "notes": ["The gradients are for atoms at rest. Vzz is the tensor's principal value of largest size. A coupling is the size of eQVzz/h, for the isotope's tabulated quadrupole moment Q (Stone, IAEA, INDC(NDS)-0833, 2021). A site's number counts its element's sites in the structure's order.", "Spin–orbit coupling is left out, which can move the gradients at and beside Sb and Te. In our tests it moved some heavy elements' by next to nothing, and Bi's in Bi₂Se₃ by over half."], "values": {"sites": {"La1": {"Vzz_1e21_V_per_m2": 1.58, "asymmetry": 0.1, "isotope": "139La", "quadrupole_coupling_size_MHz": 7.88, "highest_NQR_line_MHz": 1.69}, "La2": {"Vzz_1e21_V_per_m2": 3.02, "asymmetry": 0.55, "isotope": "139La", "quadrupole_coupling_size_MHz": 15.0, "highest_NQR_line_MHz": 3.12}, "La3": {"Vzz_1e21_V_per_m2": -3.14, "asymmetry": 0.42, "isotope": "139La", "quadrupole_coupling_size_MHz": 15.6, "highest_NQR_line_MHz": 3.29}, "Sb": {"Vzz_1e21_V_per_m2": -0.85, "asymmetry": 0.21, "Vzz_axis": "along b", "isotope": "121Sb", "quadrupole_coupling_size_MHz": 11.2, "highest_NQR_line_MHz": 3.33}, "Te": {"Vzz_1e21_V_per_m2": 3.57, "asymmetry": 0.76}, "S1": {"Vzz_1e21_V_per_m2": -0.85, "asymmetry": 0.74, "isotope": "33S", "quadrupole_coupling_size_MHz": 1.42, "highest_NQR_line_MHz": 0.771}, "S2": {"Vzz_1e21_V_per_m2": -0.84, "asymmetry": 0.43, "isotope": "33S", "quadrupole_coupling_size_MHz": 1.41, "highest_NQR_line_MHz": 0.725}}}, "structure": {"cell": {"a": 19.085, "b": 4.368, "c": 8.77, "beta": 103.49}, "sites": [["La", "4i", 0.1619, 0, 0.5956], ["La", "4i", 0.1739, 0, 0.0716], ["La", "4i", 0.4944, 0, 0.2701], ["Sb", "4i", 0.3343, 0, 0.6686], ["Te", "2a", 0, 0, 0], ["S", "2c", 0, 0, 0.5], ["S", "4i", 0.3336, 0, 0.1659]], "relaxed_in": "r²SCAN+rVV10", "starting_structure": "a calculated one from the Alexandria database"}, "ground_state": {"method": "r²SCAN+rVV10", "program": "dft", "energy_above_hull_meV_per_atom": 48, "magnetic_order": "none"}, "notes_on_the_results": {"notes": ["By Löwdin's projections, Sb's p orbital along the axis of Vzz holds 1.29 electrons, and the two across it 1.29 each on average. These counts move charge from anions to cations, so they compare only between sites with like neighbours, and to about 0.03 electron. In our tests an imbalance of under 0.2 electron followed the gradient poorly.", "At La1, La2, La3, Te, S1 and S2, a coarser mesh of k-points may change the gradient by up to a quarter, or by 0.04 × 10²¹ V/m² where it is small."]}, "run_times": {"this_property": ["r²SCAN+rVV10 single point with electric field gradients, 2 runs (12 atoms): 20 s (288 k-points) and 32 s (600 k-points) on 16 vCPUs (AMD EPYC).", "r²SCAN+rVV10 single point (12 atoms, 288 k-points): 28 s on 16 vCPUs (AMD EPYC).", "Together these used 21 vCPU-minutes."]}}